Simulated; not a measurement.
{"formula": "KUO2(SO4)(OH)·H2O", "space_group": "P2_1/c", "property": "orbital make-up of the electronic states", "method": {"name": "r²SCAN, with Löwdin's projections of the states", "program": "our DFT code", "known_error": "In our tests on 61 crystals, our DFT code and VASP agreed within 0.05 eV on a centre and 1 point on a share nine times in ten, but another choice of orbitals often changes a share by 10 to 60% of itself, and typically moves a centre by 0.1 eV, or by 0.3 for an early metal's d and 0.7 for a metal's p."}, "notes": ["Our DFT code projects the states on free atoms' orbitals, made orthogonal by Löwdin's method, and our own script averages over energy, so counts and shares are approximate.", "A shell's centre is the mean energy of the middle 80% of its filled states, over all its element's atoms, and its marks are the means around their 10% and 90% points. Its count includes its share of the bonds, so a formally empty shell has one too.", "What a shell has below the lowest energy that is counted, as in the 2s bands of N, O and F, is left out, so its count can be short.", "Energies are from the valence-band top, and states are counted down to −12 eV, or −17 for K 3p. A shell may have gaps between its marks, so its centre is a mean and needn't be a level. Weight in a distant band can pull a mark far out, and the centre too.", "In reality the 5f states of U are much changed by spin–orbit coupling and by correlation, which are left out, so their figures are only a rough guide.", "The shares of the highest filled and the lowest empty state are means over any states that are degenerate with them. Those within 0.3 eV can differ, since a flatter band nearby can outweigh that state.", "The rest of the states lies in shells that aren't named, such as most elements' outer s, or in no orbital, as between the atoms. Most metals' empty p shells aren't projected on, so their neighbours' counts and shares take in part of that weight.", "The d shell of U is wide enough to take in part of the neighbours' states, so its weight in the filled states can be too high.", "The remaining notes are on the crystal's structure and ground state.", "Where empty 5f levels set the gap, that in r²SCAN can be far narrower than a hybrid functional's, and we haven't tested it against measurement.", "With spin–orbit coupling a gap in r²SCAN is usually too narrow, so it needn't be nearer the real one than the gap without."], "caution": "The crystal's structure or ground state is in some doubt; see the notes after the results.", "values": {"filled_shells": {"K 3p": {"electrons_per_atom": 6.0, "centre_eV": -10.68, "lower_mark_eV": -10.9, "upper_mark_eV": -10.5}, "U 6d": {"electrons_per_atom": 1.7, "centre_eV": -3.31, "lower_mark_eV": -6.2, "upper_mark_eV": -1.8}, "U 5f": {"electrons_per_atom": 2.6, "centre_eV": -1.6, "lower_mark_eV": -3.7, "upper_mark_eV": -0.3}, "H 1s": {"electrons_per_atom": 0.3, "centre_eV": -6.39, "lower_mark_eV": -7.7, "upper_mark_eV": -3.9}, "S 3p": {"electrons_per_atom": 1.2, "centre_eV": -5.85, "lower_mark_eV": -6.5, "upper_mark_eV": -3.7}, "O 2p": {"electrons_per_atom": 4.7, "centre_eV": -2.59, "lower_mark_eV": -6.4, "upper_mark_eV": -0.3}}, "shares_within_0.3_eV_of_the_valence_band_top_percent": {"O 2p": 91, "U 5f": 6, "the rest": 3}, "shares_within_0.3_eV_of_the_conduction_band_bottom_percent": {"U 5f": 95, "O 2p": 3, "U 6d": 1, "the rest": 1}, "shares_of_the_highest_filled_state_percent": {"O 2p": 81, "U 5f": 14, "the rest": 5}, "shares_of_the_lowest_empty_state_percent": {"U 5f": 98, "O 2p": 1, "the rest": 1}}, "structure": {"cell": {"a": 8.062, "b": 7.913, "c": 11.363, "beta": 107.63}, "sites": [["K", "4e", 0.0663, 0.0407, 0.2997], ["U", "4e", 0.4219, 0.1007, 0.7048], ["H", "4e", 0.1393, 0.1934, -0.0099], ["H", "4e", 0.3285, 0.1212, 0.0192], ["H", "4e", 0.3345, 0.6672, 0.3452], ["S", "4e", 0.2033, 0.7346, 0.5364], ["O", "4e", 0.0759, 0.6673, 0.5935], ["O", "4e", 0.1497, 0.706, 0.4024], ["O", "4e", 0.2184, 0.5784, 0.0595], ["O", "4e", 0.2457, 0.1672, 0.7594], ["O", "4e", 0.2636, 0.2231, 0.0221], ["O", "4e", 0.3762, 0.6527, 0.5917], ["O", "4e", 0.4104, 0.5132, 0.8483], ["O", "4e", 0.428, 0.6481, 0.3082]], "relaxed_in": "r²SCAN", "starting_structure": "a measured one from the Crystallography Open Database"}, "ground_state": {"method": "r²SCAN", "program": "our DFT code", "energy_above_hull_meV_per_atom": 0, "magnetic_order": "none"}, "notes_on_the_results": {"notes": ["The highest energy at which K 3p holds most of the states is −10.40 eV, and the next band begins 1.50 eV above that.", "The remaining notes are on the crystal's structure and ground state.", "The ground state's band edges weren't searched for again with spin–orbit coupling, so its gap with that may be too wide."]}, "run_times": {"this_property": ["Our DFT code, r²SCAN single point with density of states (56 atoms, 48 k-points, 280-point k-mesh for the density of states): 2.5 min on 16 vCPUs (AMD EPYC)."]}}